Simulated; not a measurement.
{"formula": "KHfH2Cl8", "space_group": "P-1", "property": "relaxed structure and formation energy", "method": {"name": "r²SCAN+rVV10", "program": "dft", "known_error": "On layered crystals in our tests, it missed measured formation enthalpies by 0.08 eV per atom and volumes by 1.9% on average. Its competing phases and elements may have used any of our builds. Put on one zero, their energies agreed within 0.13 meV per atom in nine of ten, but about one magnetic run in fifty ended in another state."}, "notes": ["The values with spin–orbit coupling rest on a further run, with no atom moved and the spins started along c. All the others leave it out.", "The hull is built from a list of measured and predicted phases of these elements, in the same method. Most of those were relaxed by a learned potential and then loosely by DFT, which in a few left the potential's cell as it was.", "In our tests the cohesive energies of 22 transition metals missed by 0.4 eV per atom on average, and a compound carries its elements' errors in proportion.", "A label such as Cl1 counts that element's sites, in the structure's order.", "The formation energy is relative to bcc K, hcp Hf, H₂ molecules and Cl₂ molecules.", "Our list of phases has no other structure of this formula, so none was compared.", "Where the moments lie on non-metals, the gap in r²SCAN+rVV10 can be far narrower than a hybrid functional's.", "r²SCAN+rVV10 can choose the wrong magnetic order, or give one to a crystal that really has none."], "caution": "Some of these results are doubtful; see the notes after them.", "values": {"formation_energy_eV_per_atom": -1.466, "energy_above_hull_meV_per_atom": 86, "cohesive_energy_eV_per_atom": 3.36, "band_gap_eV": 1.04, "gap_is_direct": false, "least_direct_gap_eV": 1.1, "density_g_per_cm3": 2.62, "volume_Å3_per_atom": 26.53, "magnetic_order": "ferromagnetic", "kind_of_order_is_decided_in_this_method": false, "net_moment_μB_per_formula_unit": 1.0, "formation_energy_with_spin_orbit_eV_per_atom": -1.465, "band_gap_with_spin_orbit_eV": 1.03, "dimensions_of_bonding": 2, "is_polar": false, "nearest_neighbours_Å": {"H–Cl": 1.31, "Hf–Cl": 2.41, "K–Cl": 3.11}, "neighbours": {"K": "8 Cl (6 at 3.11 to 3.21 and 2 at 3.70 Å)", "Hf": "6 Cl (2 at 2.41, 2 at 2.44 and 2 at 2.51 Å) [HfCl₆ octahedron]", "H": "1 Cl at 1.31 Å, facing 1 Cl at 2.17 Å (Cl–H···Cl 175°)", "Cl1": "1 H at 2.17 Å (bonded to another atom), 1 Hf at 2.44 Å and 1 K at 3.12 Å", "Cl2": "1 Hf at 2.41 Å and 1 K at 3.11 Å", "Cl3": "1 Hf at 2.51 Å and 1 Cl at 2.63 Å (Hf–Cl–Cl 102°)", "Cl4": "1 H at 1.31 Å and 2 K at 3.21 and 3.70 Å (K–Cl–K 125°)"}, "lowest_mixture_of_other_formulas": [{"formula": "K2HfCl6", "space_group": "P2_1/c", "share_of_atoms": 0.375, "formation_energy_eV_per_atom": -2.324, "structure_is_from": "Alexandria"}, {"formula": "HCl", "space_group": "Cmc2_1", "share_of_atoms": 0.333, "formation_energy_eV_per_atom": -0.632, "structure_is_from": "the Materials Project"}, {"formula": "HfCl4", "space_group": "P2/c", "share_of_atoms": 0.208, "formation_energy_eV_per_atom": -2.168, "structure_is_from": "the Materials Project"}, {"formula": "Cl2", "space_group": "Cmce", "share_of_atoms": 0.083, "formation_energy_eV_per_atom": -0.207, "structure_is_from": "the Materials Project"}], "energy_above_that_mixture_meV_per_atom": 86}, "structure": {"cell": {"a": 6.137, "b": 7.686, "c": 7.29, "alpha": 69.99, "beta": 83.73, "gamma": 80.72}, "sites": [["K", "1a", 0, 0, 0], ["Hf", "1g", 0, 0.5, 0.5], ["H", "2i", 0.3186, 0.3139, 0.122], ["Cl", "2i", 0.1399, 0.5686, 0.159], ["Cl", "2i", 0.1622, 0.1792, 0.5667], ["Cl", "2i", 0.3418, 0.5911, 0.5819], ["Cl", "2i", 0.41, 0.1544, 0.1042]], "relaxed_in": "r²SCAN+rVV10", "before_relaxation": {"source": "a calculated one from the Alexandria database", "space_group": "P-1", "cell": {"a": 6.458, "b": 7.759, "c": 8.425, "alpha": 66.72, "beta": 78.18, "gamma": 78.82}, "sites": [["K", "1a", 0, 0, 0], ["Hf", "1g", 0, 0.5, 0.5], ["H", "2i", 0.2843, 0.2942, 0.1481], ["Cl", "2i", 0.1262, 0.5486, 0.1905], ["Cl", "2i", 0.1601, 0.1737, 0.5845], ["Cl", "2i", 0.3254, 0.6201, 0.5158], ["Cl", "2i", 0.3743, 0.1392, 0.1208]]}}, "notes_on_the_results": {"notes": ["DFT reaches this structure both by itself and after a learned potential has taken the relaxation's first steps. No distortion of lower symmetry was looked for, except any that an order of spins or orbitals brings, so the crystal may be unstable against one.", "The lowest orders that were compared lie within 1 meV per magnetic atom of each other, so in this method the crystal would order only below about 10 K, if at all, unless other pairs of spins couple more strongly.", "The crystal's relaxation moved far from the starting structure.", "The strongest bonds, judged by their lengths, form layers, and the shortest contact between those is H–Cl at 2.17 Å. Between atoms other than H it is Cl–Cl at 3.47 Å.", "The magnetic order is undecided, since the lowest states are too close to rank with confidence.", "The band gap runs from the top of the valence bands at the zone-boundary point k = (0.5, 0, 0.5) in the majority spin to the bottom of the conduction bands at the zone-boundary point k = (0.5, 0, 0) in the other. The least direct gap within one spin lies at a point near k = (−0.32, 0.28, 0.3). Here k is in the reciprocal axes of the conventional cell."]}, "run_times": {"relaxation_and_ground_state": ["The learned potential PET-MAD, first guess at the structure, which DFT may not use (12 atoms): 15 s on 4 vCPUs (AMD EPYC).", "r²SCAN+rVV10 single point, 15 runs (spin-polarised): from 5 s (12 atoms, 30 k-points, light settings) to 30 s (24 atoms, 32 k-points, light settings) on 16 vCPUs, summing to 3.8 min.", "r²SCAN+rVV10 single point, 6 runs (12 atoms, 24 k-points, light settings): from 17 s to 25 s (spin-polarised) on 4 vCPUs (Intel Xeon), summing to 1.9 min.", "r²SCAN+rVV10 relaxation, 7 runs (spin-polarised): from 14 s (12 atoms, 36 k-points, 2 steps) to 83 s (12 atoms, 60 k-points, 14 steps) on 16 vCPUs (Intel Xeon), summing to 4.3 min.", "r²SCAN+rVV10 single point (12 atoms, 24 k-points, spin-polarised, light settings): 1.9 min on 4 vCPUs (Intel Xeon).", "r²SCAN+rVV10 single point, 9 runs (spin-polarised, light settings): from 30 s to 78 s (both of those: 24 atoms, 12 k-points) on 16 vCPUs (Intel Xeon), summing to 7.3 min.", "r²SCAN+rVV10 single point with band energies, 3 runs (12 atoms, spin-polarised): from 9 s (24 k-points, bands at 19 k-points) to 48 s (140 k-points, bands at 142 k-points) on 16 vCPUs (Intel Xeon), summing to 93 s.", "r²SCAN+rVV10+SOC single point with band energies (12 atoms, 24 k-points, bands at 19 k-points): 29 s on 16 vCPUs (Intel Xeon).", "Together these used 4.9 vCPU-hours."]}}